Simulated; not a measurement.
{"formula": "InNbF6", "space_group": "R-3", "property": "band gap under pressure", "method": {"name": "r²SCAN, from cells of slightly less and more volume with the shape and atoms relaxed, at 0 K", "program": "dft", "known_error": "In our tests of r²SCAN on nine mostly stiff crystals without moments, the gap's dE/d ln V was on average 1.0 eV from the measured one and its dE/dP 7 meV per GPa, though a soft crystal's error per GPa can be many times that."}, "notes": ["The remaining notes are on the crystal's structure and ground state.", "The gap of a halide in r²SCAN is typically 25 to 35% too narrow, by our tests."], "caution": "Some of these results are doubtful; see the notes after them.", "values": {"gap_slope_with_pressure_meV_per_GPa": -295, "gap_slope_with_log_volume_eV": 2.11, "least_direct_gap_slope_with_log_volume_eV": 2.11, "hydrostatic_bulk_modulus_GPa": 7.2}, "structure": {"cell": {"a": 5.365, "c": 18.197}, "sites": [["In", "3a", 0, 0, 0], ["Nb", "3b", 0, 0, 0.5], ["F", "18f", -0.0133, 0.2814, 0.5614]], "relaxed_in": "r²SCAN", "starting_structure": "a calculated one, made by putting other elements into a structure from the Materials Project or the Crystallography Open Database and relaxing it with the learned potential PET-OMat"}, "ground_state": {"method": "r²SCAN", "program": "dft", "energy_above_hull_meV_per_atom": 24, "band_gap_eV": 3.07, "magnetic_order": "none"}, "notes_on_the_results": {"notes": ["With 2% less and more volume (steps of 0.02 in ln V), and the shape and atoms relaxed, the pressure changes by +0.16 and −0.12 GPa, which is a bulk modulus of 7.2 GPa. Each 1% of volume changes a by 0.55% and c by −0.10%.", "The r²SCAN gap changes by −41 meV when squeezed and by +43 meV when stretched, so dE/d ln V is 2.11 eV and dE/dP is −295.4 meV per GPa.", "The gap stays direct, so the least direct gap has nearly the same slope.", "Its elastic constants didn't settle whether the structure is mechanically stable, and these results are for it with its symmetry kept.", "The remaining notes are on the crystal's structure and ground state.", "The crystal's relaxation moved far from the starting structure.", "The crystal lies 24 meV per atom above another structure of this formula, one from our own calculations in space group P2/c."]}, "run_times": {"this_property": ["r²SCAN relaxation in a fixed cell, 7 runs (8 atoms, 245 k-points): from 4 s (1 step) to 20 s (5 steps) on 16 vCPUs (AMD EPYC), summing to 62 s.", "r²SCAN single point with band energies, 3 runs (8 atoms, 81 k-points): from 12 s (bands at 51 k-points) to 12 s (bands at 53 k-points) on 4 vCPUs (AMD EPYC), summing to 36 s.", "Together these used 19 vCPU-minutes."]}}